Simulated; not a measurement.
{"formula": "KLiGa2H8", "space_group": "R-3", "property": "orbital make-up of the electronic states", "method": {"name": "r²SCAN, with Löwdin's projections of the states", "program": "our DFT code", "known_error": "In our tests on 61 crystals, our DFT code and VASP agreed within 0.05 eV on a centre and 1 point on a share nine times in ten, but another choice of orbitals often changes a share by 10 to 60% of itself, and typically moves a centre by 0.1 eV, or by 0.3 for an early metal's d and 0.7 for a metal's p."}, "notes": ["Our DFT code projects the states on free atoms' orbitals, made orthogonal by Löwdin's method, and our own script averages over energy, so counts and shares are approximate.", "A shell's centre is the mean energy of the middle 80% of its filled states, over all its element's atoms, and its marks are the means around their 10% and 90% points. Its count includes its share of the bonds, so a formally empty shell has one too.", "Energies are from the valence-band top, and states are counted down to −12 eV, or −17 for K 3p, Ga 4s and Ga 4p. A shell may have gaps between its marks, so its centre is a mean and needn't be a level. Weight in a distant band can pull a mark far out, and the centre too.", "The shares of the highest filled and the lowest empty state are means over any states that are degenerate with them. Those within 0.3 eV can differ, since a flatter band nearby can outweigh that state.", "The rest of the states lies in shells that aren't named, such as most elements' outer s, or in no orbital, as between the atoms. Most metals' empty p shells aren't projected on, so their neighbours' counts and shares take in part of that weight.", "The remaining notes are on the crystal's structure and ground state.", "The gap in r²SCAN is typically 20 to 30% too narrow, by our tests."], "structure": {"cell": {"a": 4.855, "c": 22.716}, "sites": [["K", "3a", 0, 0, 0], ["Li", "3b", 0, 0, 0.5], ["Ga", "6c", 0, 0, 0.2406], ["H", "6c", 0, 0, 0.3109], ["H", "18f", 0.0136, 0.3645, 0.887]], "relaxed_in": "r²SCAN", "starting_structure": "a calculated one, made by putting other elements into a structure from the Materials Project or the Crystallography Open Database and relaxing it with the learned potential PET-OMat"}, "values": {"filled_shells": {"K 3p": {"electrons_per_atom": 6.0, "centre_eV": -12.09, "lower_mark_eV": -12.2, "upper_mark_eV": -12.0}, "Ga 4s": {"electrons_per_atom": 0.9, "centre_eV": -5.58, "lower_mark_eV": -6.1, "upper_mark_eV": -4.9}, "Ga 4p": {"electrons_per_atom": 2.1, "centre_eV": -1.11, "lower_mark_eV": -2.0, "upper_mark_eV": -0.3}, "H 1s": {"electrons_per_atom": 1.2, "centre_eV": -1.69, "lower_mark_eV": -5.6, "upper_mark_eV": -0.3}}, "shares_within_0.3_eV_of_the_valence_band_top_percent": {"H 1s": 68, "Ga 4p": 29, "the rest": 2}, "shares_within_0.3_eV_of_the_conduction_band_bottom_percent": {"Ga 4p": 43, "H 1s": 20, "Ga 4s": 9, "the rest": 27}, "shares_of_the_highest_filled_state_percent": {"H 1s": 71, "Ga 4p": 27, "the rest": 2}, "shares_of_the_lowest_empty_state_percent": {"Ga 4p": 48, "H 1s": 18, "Ga 4s": 6, "the rest": 28}}, "ground_state": {"method": "r²SCAN", "program": "our DFT code", "energy_above_hull_meV_per_atom": 11, "magnetic_order": "none"}, "notes_on_the_results": {"notes": ["The highest energy at which K 3p holds most of the states is −11.98 eV, and the next band begins 5.45 eV above that."]}, "run_times": {"this_property": ["Our DFT code, r²SCAN single point with density of states (12 atoms, 6×6×6 k-mesh, 14×14×14 k-mesh for the density of states): 8 s on 16 vCPUs (AMD EPYC)."]}}